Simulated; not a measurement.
{"series": "abstraction by a radical, as the reaction changes (crystal: Si; face: (001)-2×1; cover of the other sites: H; at a surface Ge atom next to Si)", "what_changes": "the reaction", "about": "These values are gathered from the members' own records, and the series may have further members that aren't given here. A pair of members is compared in the methods that have both. The methods disagree on it if two put it in opposite orders, each by more than any stated margin, and it's otherwise too close to tell if one is within that margin. Signs are counted likewise. A percentage is null where the mean size is within the margin. Agreement between methods doesn't show that they're right.", "quantities": [{"quantity": "the largest rise on the whole way from the reactants to the products, any desorption included, in eV", "methods_and_checks": ["Plane-wave PAW DFT on slabs in the DFT code, with no zero-point terms. A learned potential proposed the structures, r²SCAN+rVV10 converged them, and any other method is a single point on those. This sort of step missed our check against measurements. Against 3 measured activation energies for an H atom to take hydrogen from silicon or diamond, with zero-point terms added and the lowest of our mechanisms for each, r²SCAN+rVV10 was off by 0.15 eV on average (131% of their mean size), and too low in each. Most of that error is diamond's, as silicon has almost no barrier. RPBE has no dispersion term, so can put a state that dispersion binds, as it does a large adsorbed molecule, far too high. The methods' agreement is therefore also counted without it. A value “on a cluster” is a hybrid's on the slab, corrected to the named method on a cluster that is cut from it, and so isn't independent of that hybrid's."], "members": [{"member": "Cl(g) + H* → HCl(g)", "note": "No saddle was found.", "r²SCAN+rVV10": 0.22, "CCSD(T) on a cluster": 0.19, "HSE06-D3(BJ)": 0.26, "rev-vdW-DF2": 0.22, "RPBE": 0.0, "ωB97M-V on a cluster": 0.19}, {"member": "H(g) + H* → H₂(g)", "note": "No saddle was found.", "r²SCAN+rVV10": 0.0}, {"member": "SiH₃(g) + H* → SiH₄(g)", "note": "No saddle was found.", "r²SCAN+rVV10": 0.22, "CCSD(T) on a cluster": 0.28, "HSE06-D3(BJ)": 0.33, "rev-vdW-DF2": 0.22, "RPBE": 0.0, "ωB97M-V on a cluster": 0.3}], "agreement": {"margin": 0.03, "all methods but CCSD(T) on a cluster and RPBE and ωB97M-V on a cluster": {"on_each_member's_sign": {"agree": 2, "disagree": 0}, "on_each_pair's_order": {"agree": 0, "disagree": 0, "too_close_to_tell": 1}}, "all methods": {"on_each_member's_sign": {"agree": 0, "disagree": 0, "too_close_to_tell": 2}, "on_each_pair's_order": {"agree": 0, "disagree": 0, "too_close_to_tell": 1}}, "HSE06-D3(BJ) against r²SCAN+rVV10": {"on_each_member's_sign": {"agree": 2, "disagree": 0}, "on_each_pair's_order": {"agree": 0, "disagree": 0, "too_close_to_tell": 1}, "mean_difference": 0.075, "mean_absolute_difference_as_percent_of_the_mean_size": 34.1, "mean_absolute_difference_in_changes_between_members_as_percent_of_their_mean_size": null}, "rev-vdW-DF2 against r²SCAN+rVV10": {"on_each_member's_sign": {"agree": 2, "disagree": 0}, "on_each_pair's_order": {"agree": 0, "disagree": 0, "too_close_to_tell": 1}, "mean_difference": 0.0, "mean_absolute_difference_as_percent_of_the_mean_size": 0.0, "mean_absolute_difference_in_changes_between_members_as_percent_of_their_mean_size": null}, "CCSD(T) on a cluster against r²SCAN+rVV10": {"on_each_member's_sign": {"agree": 2, "disagree": 0}, "on_each_pair's_order": {"agree": 0, "disagree": 0, "too_close_to_tell": 1}, "mean_difference": 0.015, "mean_absolute_difference_as_percent_of_the_mean_size": 20.5, "mean_absolute_difference_in_changes_between_members_as_percent_of_their_mean_size": null}, "RPBE against r²SCAN+rVV10": {"on_each_member's_sign": {"agree": 0, "disagree": 0, "too_close_to_tell": 2}, "on_each_pair's_order": {"agree": 0, "disagree": 0, "too_close_to_tell": 1}, "mean_difference": -0.22, "mean_absolute_difference_as_percent_of_the_mean_size": 100.0, "mean_absolute_difference_in_changes_between_members_as_percent_of_their_mean_size": null}, "ωB97M-V on a cluster against r²SCAN+rVV10": {"on_each_member's_sign": {"agree": 2, "disagree": 0}, "on_each_pair's_order": {"agree": 0, "disagree": 0, "too_close_to_tell": 1}, "mean_difference": 0.025, "mean_absolute_difference_as_percent_of_the_mean_size": 25.0, "mean_absolute_difference_in_changes_between_members_as_percent_of_their_mean_size": null}}}, {"quantity": "the reaction energy, in eV", "methods_and_checks": ["Plane-wave PAW DFT on slabs in the DFT code, with no zero-point terms. A learned potential proposed the structures, r²SCAN+rVV10 converged them, and any other method is a single point on those. This sort of step missed our check against measurements. Against 3 measured activation energies for an H atom to take hydrogen from silicon or diamond, with zero-point terms added and the lowest of our mechanisms for each, r²SCAN+rVV10 was off by 0.15 eV on average (131% of their mean size), and too low in each. Most of that error is diamond's, as silicon has almost no barrier. RPBE has no dispersion term, so can put a state that dispersion binds, as it does a large adsorbed molecule, far too high. The methods' agreement is therefore also counted without it. A value “on a cluster” is a hybrid's on the slab, corrected to the named method on a cluster that is cut from it, and so isn't independent of that hybrid's."], "members": [{"member": "Cl(g) + H* → HCl(g)", "r²SCAN+rVV10": -1.39, "CCSD(T) on a cluster": -1.26, "HSE06-D3(BJ)": -1.38, "rev-vdW-DF2": -1.46, "RPBE": -1.47, "ωB97M-V on a cluster": -1.35}, {"member": "H(g) + H* → H₂(g)", "r²SCAN+rVV10": -1.45, "CCSD(T) on a cluster": -1.4, "HSE06-D3(BJ)": -1.36, "rev-vdW-DF2": -1.61, "RPBE": -1.55, "ωB97M-V on a cluster": -1.41}, {"member": "SiH₃(g) + H* → SiH₄(g)", "r²SCAN+rVV10": -0.78, "CCSD(T) on a cluster": -0.84, "HSE06-D3(BJ)": -0.81, "rev-vdW-DF2": -0.86, "RPBE": -0.86, "ωB97M-V on a cluster": -0.92}], "agreement": {"margin": 0.03, "all methods but CCSD(T) on a cluster and RPBE and ωB97M-V on a cluster": {"on_each_member's_sign": {"agree": 3, "disagree": 0}, "on_each_pair's_order": {"agree": 2, "disagree": 0, "too_close_to_tell": 1}}, "all methods": {"on_each_member's_sign": {"agree": 3, "disagree": 0}, "on_each_pair's_order": {"agree": 2, "disagree": 0, "too_close_to_tell": 1}}, "HSE06-D3(BJ) against r²SCAN+rVV10": {"on_each_member's_sign": {"agree": 3, "disagree": 0}, "on_each_pair's_order": {"agree": 2, "disagree": 0, "too_close_to_tell": 1}, "mean_difference": 0.0233, "mean_absolute_difference_as_percent_of_the_mean_size": 3.6, "mean_absolute_difference_in_changes_between_members_as_percent_of_their_mean_size": 17.9}, "rev-vdW-DF2 against r²SCAN+rVV10": {"on_each_member's_sign": {"agree": 3, "disagree": 0}, "on_each_pair's_order": {"agree": 3, "disagree": 0}, "mean_difference": -0.103, "mean_absolute_difference_as_percent_of_the_mean_size": 8.6, "mean_absolute_difference_in_changes_between_members_as_percent_of_their_mean_size": 13.4}, "CCSD(T) on a cluster against r²SCAN+rVV10": {"on_each_member's_sign": {"agree": 3, "disagree": 0}, "on_each_pair's_order": {"agree": 3, "disagree": 0}, "mean_difference": 0.04, "mean_absolute_difference_as_percent_of_the_mean_size": 6.6, "mean_absolute_difference_in_changes_between_members_as_percent_of_their_mean_size": 28.4}, "RPBE against r²SCAN+rVV10": {"on_each_member's_sign": {"agree": 3, "disagree": 0}, "on_each_pair's_order": {"agree": 3, "disagree": 0}, "mean_difference": -0.0867, "mean_absolute_difference_as_percent_of_the_mean_size": 7.2, "mean_absolute_difference_in_changes_between_members_as_percent_of_their_mean_size": 3.0}, "ωB97M-V on a cluster against r²SCAN+rVV10": {"on_each_member's_sign": {"agree": 3, "disagree": 0}, "on_each_pair's_order": {"agree": 3, "disagree": 0}, "mean_difference": -0.02, "mean_absolute_difference_as_percent_of_the_mean_size": 6.1, "mean_absolute_difference_in_changes_between_members_as_percent_of_their_mean_size": 26.9}}}]}